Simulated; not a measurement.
{"formula": "Ni3GeSe2S2", "space_group": "C2", "property": "Bader charges", "method": {"name": "r²SCAN, with Bader's analysis of the density", "program": "our DFT code", "known_error": "In our tests on over 100 crystals, our DFT code's and VASP's mean charges of an element differed by 0.01 e in the median, and by about 0.3 e at most, in perchlorates, where our DFT code's match a calculation with all the electrons."}, "notes": ["A Bader charge is not an oxidation state: in a salt it's usually smaller, and in an alloy it also counts how the atoms share the space.", "Our own script averages the atoms' charges, and gives any maximum of the density on a bond between two like atoms of a non-metal or metalloid to those atoms.", "The remaining notes are on the crystal's structure and ground state.", "r²SCAN's large moments can open a gap in a chalcogenide or pnictide of Fe, Co or Ni that is really a metal, as FeSe is, though a real gap may also be over twice as wide.", "r²SCAN can choose the wrong magnetic order, or give one to a crystal that really has none."], "structure": {"cell": {"a": 11.891, "b": 5.171, "c": 5.372, "beta": 115.61}, "sites": [["Ni", "2a", 0, 0, 0], ["Ni", "4c", 0.2483, 0.4447, 0.2158], ["Ge", "2b", 0, 0.4591, 0.5], ["Se", "4c", 0.1311, 0.7249, 0.3631], ["S", "4c", 0.1257, 0.2086, 0.8657]], "relaxed_in": "r²SCAN", "starting_structure": "a calculated one from the Open Quantum Materials Database"}, "values": {"mean_charges_e": {"Ni": 0.54, "Ge": 1.07, "Se": -0.55, "S": -0.8}, "mean_basin_volumes_Å3": {"Ni": 13.4, "Ge": 15.2, "Se": 25.0, "S": 21.8}}, "ground_state": {"method": "r²SCAN", "program": "our DFT code", "energy_above_hull_meV_per_atom": 84, "magnetic_order": "antiferromagnetic"}, "run_times": {"this_property": ["Our DFT code, r²SCAN single point with Bader charges (16 atoms, 144 k-points, spin-polarised): 90 s on 16 vCPUs (AMD EPYC)."]}}